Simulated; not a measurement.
{"formula": "La5Ru3Al2", "space_group": "I2_13", "property": "dilute substitutional solute", "of": {"solute": "Ge"}, "method": {"name": "r²SCAN supercell, relaxed in a fixed cell and corrected for its strain", "program": "dft", "known_error": "In pure non-magnetic metals, plain r²SCAN missed 22 measured heats of solution by 0.13 eV on average and up to 0.5, 32 changes of volume by 0.6 Å³ and up to 3.8, with transition metals' the worst, and 18 bindings with a vacancy by 0.07 eV and up to 0.2, and all three heats at saturation were 0.3 to 0.7 eV too high; no compound was checked."}, "notes": ["One atom of Ge took the place of one of Al or Ru or La in a supercell of 60 atoms that repeats every 10.0 Å, and the atoms were relaxed in the fixed cell. Each of four unlike sites was calculated.", "An element's sites are numbered in the order in which the structure lists them."], "structure": {"cell": {"a": 9.952}, "sites": [["La", "8a", 0.1049, 0.1049, 0.1049], ["La", "12b", 0.4405, 0, 0.25], ["Ru", "12b", 0.8655, 0, 0.25], ["Al", "8a", 0.2924, 0.2924, 0.2924]], "relaxed_in": "r²SCAN", "starting_structure": "a calculated one from the Materials Project"}, "values": {"replaces": "Al", "heat_of_solution_from_its_element_eV": -1.68, "chemical_potential_of_the_replaced_atom_for_that_heat_from_its_element_eV": -1.09, "heat_of_solution_at_saturation_eV": 0.27, "change_of_volume_Å3_per_solute_atom": -2.9}, "ground_state": {"method": "r²SCAN", "program": "dft", "energy_above_hull_meV_per_atom": 0, "magnetic_order": "none"}, "notes_on_the_results": {"notes": ["Its heat of solution on Al is −1.68 eV, counted from Ge (space group Fd-3m), so dissolving it gives off heat. That is for the growth of the host that favours the solute most, with a chemical potential, counted from the element at 0 K, of −1.09 eV for Al, in equilibrium with solid La₂Ru from OQMD and solid RuAl from the Materials Project. The heat would be −1.24 eV on Ru, −0.62 eV on La1 and 0.96 eV on La2, in the growth that favours each. So those differences needn't be site preferences. The Ge prefers the site of Al to that of Ru by 0.98 eV where the host is grown poorest in Al or La, and the site of Al to that of Ru by 0.19 eV where it is poorest in Ru. At saturation the heat on Al is 0.27 eV, with chemical potentials, counted from the elements at 0 K, of −1.95 eV for Ge and −1.09 eV for Al, in equilibrium with solid La₂Ru from OQMD, solid RuAl from the Materials Project and solid La₅RuGe₂ (structure by analogy). That heat depends on how stable solid La₂Ru and solid La₅RuGe₂ really are, for which only a predicted structure was used. The higher the heat at saturation, the less dissolves.", "With the Ge on Al, relaxing moves the nearest atoms: 3 Ru by 0.01 Å inwards. The Ge ends 0.08 Å off the site, and as nearest neighbours has 3 Ru at 2.62 Å. By the cell's stress and the host's bulk modulus, each atom of Ge would shrink the crystal by 2.9 Å³, or 12% of a mean atom's volume. This state has no moments, and no run started with one on the solute.", "On Ru the Ge would change the volume by +11.2 Å³, and has 2 Al at 2.77 Å and 6 La at 3.03 to 3.27 Å. On La1 it would change the volume by −14.4 Å³, and has 3 Ru at 2.67 Å, 4 La at 3.31 to 3.34 Å and 1 Al at 3.32 Å. On La2 it would change the volume by −14.4 Å³, ends 0.78 Å off the site, and has 2 Ru at 2.68 Å and 2 Al at 2.72 Å.", "No site between the atoms was calculated. Each cell was relaxed again after the Ge had been pushed 0.3 Å off its place, so that no symmetry could hold it. That gained no more than 0.02 eV. A lower form may still have been missed. Zero-point motion and the entropy of vibrations are left out."]}, "run_times": {"this_property": ["Choice of a supercell: 2 s on 16 vCPUs (AMD EPYC).", "r²SCAN single point, 10 runs: from 2.1 min (20 atoms, 360 k-points) to 12 min (60 atoms, 15 k-points, spin-polarised) on 16 vCPUs, summing to 62 min.", "r²SCAN single point (60 atoms, 120 k-points, spin-polarised): 21 min on 32 vCPUs (Intel Xeon).", "r²SCAN relaxation in a fixed cell, 13 runs (60 atoms, 15 k-points): from 85 s (5 steps) to 10 min (spin-polarised, 5 steps) on 16 vCPUs, summing to 43 min.", "Together these used 39 vCPU-hours.", "Its runs, timed or not, include those on the perfect crystal, but not any shared ones behind its elements' energies and its competing phases."]}}